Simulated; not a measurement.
{"formula": "Pt8GaSi2", "space_group": "C2/m", "property": "electric field gradients and quadrupole couplings", "method": {"name": "r²SCAN", "program": "dft", "known_error": "These runs use's own PAW data, which differ from the ground state's."}, "notes": ["The gradients are for atoms at rest. Vzz is the tensor's principal value of largest size. A coupling is the size of eQVzz/h, for the isotope's tabulated quadrupole moment Q (Stone, IAEA, INDC(NDS)-0833, 2021). A site's number counts its element's sites in the structure's order.", "Spin–orbit coupling is left out, which can move the gradients at and beside Pt. In our tests it moved some heavy elements' by next to nothing, and Bi's in Bi₂Se₃ by over half."], "caution": "Some of these results are doubtful; see the notes after them.", "structure": {"cell": {"a": 12.913, "b": 4.037, "c": 6.918, "beta": 98.99}, "sites": [["Pt", "4i", 0.0594, 0, 0.6734], ["Pt", "4i", 0.1928, 0, 0.0683], ["Pt", "4i", 0.3165, 0, 0.4378], ["Pt", "4i", 0.437, 0, 0.7966], ["Ga", "2a", 0, 0, 0], ["Si", "4i", 0.2469, 0, 0.7429]], "relaxed_in": "r²SCAN", "starting_structure": "a calculated one from the Alexandria database"}, "values": {"sites": {"Pt1": {"Vzz_1e21_V_per_m2": -5.96, "asymmetry": 0.67, "Vzz_axis": "along b"}, "Pt2": {"Vzz_1e21_V_per_m2": 2.7, "asymmetry": 0.96, "Vzz_axis": "at 44° to its shortest bond (to Ga)"}, "Pt3": {"Vzz_1e21_V_per_m2": -3.08, "asymmetry": 0.83, "Vzz_axis": "at 79° to its shortest bond (to Si)"}, "Pt4": {"Vzz_1e21_V_per_m2": 4.51, "asymmetry": 0.19, "Vzz_axis": "towards a neighbouring Si"}, "Ga": {"Vzz_1e21_V_per_m2": 0.92, "asymmetry": 0.9, "isotope": "69Ga", "quadrupole_coupling_size_MHz": 3.79, "highest_NQR_line_MHz": 2.14}, "Si": {"Vzz_1e21_V_per_m2": -0.69, "asymmetry": 0.3}}}, "ground_state": {"method": "r²SCAN", "program": "dft", "energy_above_hull_meV_per_atom": 77, "magnetic_order": "none"}, "notes_on_the_results": {"notes": ["At Pt1, a coarser mesh of k-points changes the gradient by 6%.", "At Pt2, a coarser mesh of k-points changes the gradient by 9%.", "By Löwdin's projections in the DFT code, Pt1's d orbitals hold 9.01 electrons, and dxy + dx²−y² − (dxz + dyz)/2 − dz² is −0.12, with z along the axis of Vzz; Pt3's d orbitals hold 8.99 electrons, and dxy + dx²−y² − (dxz + dyz)/2 − dz² is −0.07, with z along the axis of Vzz; Pt4's d orbitals hold 9.02 electrons, and dxy + dx²−y² − (dxz + dyz)/2 − dz² is +0.08, with z along the axis of Vzz. These counts move charge from anions to cations, so they compare only between sites with like neighbours, and to about 0.03 electron. A positive imbalance makes Vzz more positive, but uneven p orbitals, which aren't counted, often outweigh it.", "The gradient at Pt1, Pt2, Pt3 and Pt4 is what is left of large parts that cancel.", "At Ga and Si, a coarser mesh of k-points may change the gradient by up to a quarter, or by 0.04 × 10²¹ V/m² where it is small.", "We haven't compared a gradient at Pt1, Pt2, Pt3 and Pt4 with measurement, so the known error doesn't cover it.", "Where the asymmetry is near 1, Vzz's sign and axis say little."]}, "run_times": {"this_property": ["r²SCAN single point with electric field gradients (11 atoms, 1,024 k-points): 3.1 min on 4 vCPUs (Intel Xeon).", "r²SCAN single point with electric field gradients on a coarser k-mesh as a check (11 atoms, 576 k-points): 48 s on 4 vCPUs (Intel Xeon).", "r²SCAN single point (11 atoms, 576 k-points): 30 s on 16 vCPUs (Intel Xeon).", "Together these used 24 vCPU-minutes."]}}